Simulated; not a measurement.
{"formula": "Ta3Mo5", "space_group": "P2/m", "property": "Bader charges", "method": {"name": "r²SCAN, with Bader's analysis of the density", "program": "our DFT code", "known_error": "In our tests on over 100 crystals, our DFT code's and VASP's mean charges of an element differed by 0.01 e in the median, and by about 0.3 e at most, in perchlorates, where our DFT code's match a calculation with all the electrons."}, "notes": ["Sites are numbered by element in the order of the structure's list, and are given only where an element's atoms differ by 0.05 e or more.", "A Bader charge is not an oxidation state: in a salt it's usually smaller, and in an alloy it also counts how the atoms share the space.", "Our own script averages the atoms' charges, and gives any maximum of the density on a bond between two like atoms of a non-metal or metalloid to those atoms.", "Electrons between the atoms, as in an electride, count as an atom's unless the density has a maximum there.", "The values leave out spin–orbit coupling."], "values": {"mean_charges_e": {"Ta": 0.56, "Mo": -0.34}, "charges_of_unlike_sites_e": {"Mo1": -0.46, "Mo2": -0.23, "Mo3": -0.38}, "mean_basin_volumes_Å3": {"Ta": 15.5, "Mo": 17.0}}, "structure": {"cell": {"a": 5.348, "b": 4.513, "c": 5.515, "beta": 99.6}, "sites": [["Ta", "1a", 0, 0, 0], ["Ta", "2n", 0.2419, 0.5, 0.371], ["Mo", "1c", 0, 0, 0.5], ["Mo", "2m", 0.4907, 0, 0.7463], ["Mo", "2n", 0.2597, 0.5, 0.8761]], "relaxed_in": "r²SCAN", "starting_structure": "a calculated one from the Alexandria database"}, "ground_state": {"method": "r²SCAN", "program": "our DFT code", "energy_above_hull_meV_per_atom": 14, "magnetic_order": "none"}, "notes_on_the_results": {"notes": ["The remaining notes are on the crystal's structure and ground state.", "Another structure of this formula, one from Alexandria in space group Immm, lies 10 meV per atom below the crystal."]}, "run_times": {"this_property": ["Our DFT code, r²SCAN single point with Bader charges (8 atoms, 672 k-points): 14 s on 16 vCPUs (Intel Xeon)."]}}